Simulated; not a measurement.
{"formula": "MnSe2O5", "space_group": "C2/c", "property": "effective masses", "method": {"name": "r²SCAN+U without spin–orbit coupling or phonons, as the bare bands' conductivity masses, averaged over each edge's carriers at 300 K", "program": "The DFT code and BoltzTraP2 26.3.1"}, "notes": ["A carrier's mass is the harmonic mean over directions.", "The distance to the next band is the least at one k-point, among the states within 0.1 eV of the edge.", "The moments are held in their order, which a real crystal may have lost at 300 K. Another order, even of nearly the same energy, can halve or double a heavy mass.", "These masses can depend strongly on the U, and with the same U two codes differed by a quarter in one of our tests. Real carriers in such a crystal may hop as small polarons, which are left out.", "The remaining notes are on the crystal's structure and ground state.", "In our tests on oxides of divalent Mn or Ni, the gap in r²SCAN with a U was mostly too narrow, by up to 1.8 eV.", "r²SCAN+U can choose the wrong magnetic order, or give one to a crystal that really has none."], "caution": "Some of these results are doubtful; see the notes after them.", "values": {"electron_mass_mₑ": 6.4, "electron_masses_by_direction_mₑ": {"along b": 5.1, "at 25° from c": 5.7, "at 25° from the normal to the bc plane": 11}, "electron_density_of_states_mass_mₑ": 8.6, "effective_density_of_conduction_states_at_300_K_per_cm3": 6.4e+20, "distance_to_the_next_conduction_band_of_its_spin_eV": 0.0, "hole_mass_mₑ": 4.1, "hole_masses_by_direction_mₑ": {"at 30° from the normal to the bc plane": 2.0, "at 30° from c": 5.2, "along b": 31}, "hole_density_of_states_mass_mₑ": 6.0, "effective_density_of_valence_states_at_300_K_per_cm3": 3.7e+20, "distance_to_the_next_valence_band_of_its_spin_eV": 0.1}, "structure": {"cell": {"a": 8.039, "b": 10.951, "c": 5.881, "beta": 118.28}, "sites": [["Mn", "4e", 0, 0.0815, 0.25], ["Se", "8f", 0.1492, 0.3577, 0.1217], ["O", "4e", 0, 0.4203, 0.25], ["O", "8f", 0.154, 0.0663, 0.6712], ["O", "8f", 0.1901, 0.2146, 0.2282]], "relaxed_in": "r²SCAN+U (U = 1.7 eV on Mn)", "starting_structure": "a calculated one from the Materials Project"}, "ground_state": {"method": "r²SCAN+U", "program": "dft", "energy_above_hull_meV_per_atom": 0, "magnetic_order": "antiferromagnetic"}, "notes_on_the_results": {"notes": ["The magnetic cell is twice as large as the crystal's primitive cell. That folds the bands, so the next band can be the same one, brought from another wavevector."], "on_the_method": {"known_error": "We have no test on magnets or on bands as narrow as its electrons' and holes', whose masses depend strongly on the functional and the U, and whose real carriers often hop as small polarons."}}, "run_times": {"this_property": ["r²SCAN+U single point with band energies, 7 runs (32 atoms, 90 k-points, spin-polarised): from 29 s (bands at 2 k-points) to 3.0 min (bands at 320 k-points) on 16 vCPUs, summing to 12 min.", "BoltzTraP2, band interpolation and Boltzmann transport (32 atoms, 16 bands, 570 irreducible k-points): 22 s on 4 vCPUs (AMD EPYC).", "Together these used 3.2 vCPU-hours."]}}